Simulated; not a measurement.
{"material": "amorphous Zr₆₃B₂₂Ti₁₅", "family": "amorphous metals", "design": {"base": "Zr", "second": "B", "second_percent": 22, "third": "Ti", "third_percent": 15, "fourth": null, "fourth_percent": 0}, "nominal_atomic_percent": {"B": 22.0, "Ti": 15.0, "Zr": 63.0}, "method": "One cell of this glass, which learned potentials quenched from the melt and DFT then relaxed. One cell's values scatter about the glass's. So fast a quench leaves more disorder than a real glass has, and the composition may really crystallise or unmix. VASP then calculated the cells in r²SCAN at one k-point, without spin. A cell counts as relaxed if no force is over 0.15 eV/Å. For the moduli, our DFT code relaxed the atoms of this cell further, to a tolerance of 0.01 eV/Å, in r²SCAN at one k-point, at VASP's volume and with spin treated as in VASP. Atoms moved by up to 0.18 Å, so the moduli are of a slightly different structure from the other values'. Our DFT code then relaxed the atoms again under each of six strains, at ±1%. A cell gives no moduli if an atom then moves by over 0.15 Å. One k-point is coarse for a metal, so a finer mesh could move the moduli either way. The moduli are Voigt's averages, an upper bound. Neighbours are counted within the mean of their solid-angle shells (but within 0.4 Å of the sum of their covalent radii for a pair of B or P with B, Si, P or Ge), and their means are over the atoms. The mean bond length averages each kind of bond's median. The formation energy is from the elements' crystals and molecules, whose runs had their own cutoff and k-meshes, with no correction.", "check_against_measurements": {"summary": "Against measurements on amorphous metals, this method's mean error, and its root-mean-square error in a change, were: density 3% high and 9% (31 cases); Young's modulus 9% low and 17% (58 cases, and 2 with no value). Over amorphous materials of all sorts, they were 1% high and 2% for 50 bond lengths, and 1% high and 13% for 53 coordination numbers. No formation energy or thermal conductivity was compared. Magnetisations were compared almost only for alloys rich in Fe, Co and Ni. The spins start parallel, so a dilute alloy can keep a moment here and really be no ferromagnet, as Co₄₅Y₅₅ did, with 0.12 T. Moduli for which DFT relaxed the atoms under strain, as here, weren't compared with measurements. In those that were, a learned potential proposed how the atoms shift, which relaxes them less fully, and so gives stiffer values. So this record's method is probably further below measured moduli, on average, than that comparison shows.", "properties": {"density": {"bar": "missed, with an error in a change of 9%, against a bar of 5.5% and 80% for predicting no change", "least_change_taken_as_resolved": "10%"}, "Young's modulus": {"bar": "unchecked", "least_change_taken_as_resolved": "22%"}}}, "atoms_in_the_cell": {"B": 22, "Ti": 15, "Zr": 63}, "density_g_per_cm3": 6.018, "youngs_modulus_gpa": 75.42, "mean_coordination": 11.74, "mean_bond_length_angstrom": 2.964, "formation_energy_ev_per_atom": -0.115, "bulk_modulus_gpa": 104.667, "shear_modulus_gpa": 27.328, "failures": [], "structure_from_the_learned_potential": {"cubic_cell_side_angstrom": 12.293, "positions_angstrom": {"B": [[1.839, 8.199, 7.62], [12.084, 5.181, 10.262], [2.831, 5.29, 4.792], [6.397, 5.171, 2.607], [6.388, 5.849, 1.027], [0.604, 7.749, 3.747], [5.677, 7.387, 0.715], [9.115, 6.708, 3.504], [9.829, 11.369, 10.81], [10.258, 8.879, 6.485], [4.437, 6.638, 9.444], [9.786, 2.015, 7.165], [6.076, 10.143, 8.315], [2.868, 4.265, 6.18], [5.37, 3.575, 10.935], [5.141, 11.728, 0.216], [3.431, 0.621, 5.546], [6.877, 11.693, 8.631], [5.012, 0.547, 4.962], [2.854, 8.64, 6.315], [2.378, 10.83, 2.381], [3.911, 3.961, 11.812]], "Ti": [[4.992, 11.761, 7.108], [5.298, 5.735, 11.341], [5.146, 11.124, 10.096], [8.683, 12.182, 3.875], [10.62, 4.786, 3.137], [8.545, 5.382, 1.502], [1.304, 6.506, 5.944], [10.815, 0.067, 2.663], [3.765, 9.196, 8.472], [6.136, 8.106, 9.296], [8.072, 10.057, 10.027], [4.21, 5.913, 1.781], [2.31, 2.1, 6.78], [8.181, 4.717, 4.19], [10.472, 4.341, 6.753]], "Zr": [[12.083, 2.618, 2.276], [6.391, 9.742, 0.163], [8.07, 10.249, 6.928], [1.974, 6.669, 9.513], [4.054, 0.312, 2.405], [3.34, 10.65, 4.74], [8.92, 7.853, 8.5], [11.622, 10.278, 12.138], [3.87, 6.445, 7.091], [6.38, 10.877, 4.11], [7.54, 0.829, 6.283], [5.042, 2.685, 6.542], [3.341, 2.808, 4.194], [4.414, 9.45, 2.042], [5.775, 3.375, 1.138], [9.006, 2.615, 1.915], [4.22, 1.458, 11.606], [5.337, 5.239, 4.739], [8.023, 3.557, 7.22], [1.567, 8.364, 1.174], [2.953, 0.732, 9.173], [7.861, 3.5, 11.245], [1.105, 0.49, 4.362], [9.193, 0.363, 8.842], [6.372, 5.288, 8.677], [8.0, 6.784, 5.994], [6.081, 1.806, 9.091], [2.596, 3.099, 1.361], [1.021, 0.264, 1.099], [1.23, 9.455, 9.817], [6.87, 7.502, 2.902], [0.408, 9.224, 5.866], [6.503, 2.212, 3.863], [10.644, 11.668, 5.937], [8.008, 7.278, 11.755], [11.305, 7.452, 11.022], [11.036, 4.616, 0.109], [10.85, 10.084, 8.69], [9.492, 5.428, 9.665], [1.838, 5.534, 12.11], [12.043, 1.52, 7.5], [1.188, 5.603, 2.832], [11.719, 7.134, 7.987], [1.852, 11.317, 7.228], [0.035, 0.064, 10.166], [1.197, 2.889, 10.874], [0.854, 4.362, 8.105], [3.085, 7.685, 4.084], [10.39, 1.019, 12.112], [3.917, 8.192, 11.416], [10.574, 2.963, 9.563], [9.088, 10.341, 0.912], [10.788, 7.501, 1.87], [3.697, 4.016, 9.234], [10.078, 2.219, 4.774], [2.895, 10.973, 12.056], [10.957, 6.868, 5.018], [9.342, 9.276, 4.161], [7.414, 0.291, 11.297], [7.001, 0.268, 1.599], [0.072, 10.029, 3.052], [5.522, 8.706, 6.089], [0.61, 3.739, 5.098]]}}, "structure_relaxed_by_dft": {"cubic_cell_side_angstrom": 12.275, "positions_angstrom": {"B": [[1.817, 8.21, 7.625], [11.995, 5.23, 10.165], [2.732, 5.191, 4.904], [6.386, 5.183, 2.595], [6.444, 5.965, 1.08], [0.614, 7.687, 3.755], [5.699, 7.449, 0.734], [9.087, 6.657, 3.426], [9.86, 11.418, 10.757], [10.268, 9.018, 6.437], [4.438, 6.641, 9.44], [9.729, 2.04, 7.091], [6.055, 10.122, 8.344], [2.766, 4.164, 6.279], [5.42, 3.591, 10.88], [5.177, 11.815, 0.094], [3.413, 0.571, 5.607], [6.86, 11.663, 8.648], [4.972, 0.54, 4.951], [2.904, 8.62, 6.346], [2.39, 10.955, 2.409], [4.066, 4.053, 11.903]], "Ti": [[4.982, 11.748, 7.149], [5.455, 5.748, 11.325], [5.09, 11.106, 10.125], [8.67, 12.182, 3.805], [10.611, 4.777, 3.351], [8.587, 5.381, 1.409], [1.178, 6.399, 5.989], [10.886, 0.148, 2.721], [3.811, 9.095, 8.526], [6.203, 8.073, 9.284], [8.042, 10.061, 10.08], [4.212, 5.948, 1.636], [2.256, 1.982, 6.854], [8.098, 4.695, 4.093], [10.406, 4.438, 6.625]], "Zr": [[12.177, 2.726, 2.266], [6.424, 9.837, 0.422], [8.025, 10.231, 6.864], [1.972, 6.678, 9.493], [4.171, 0.263, 2.36], [3.382, 10.61, 4.734], [8.925, 7.908, 8.415], [11.624, 10.162, 12.127], [3.812, 6.357, 7.085], [6.384, 10.912, 4.113], [7.462, 0.78, 6.299], [4.987, 2.648, 6.549], [3.278, 2.742, 4.221], [4.326, 9.305, 2.111], [5.833, 3.407, 1.158], [9.033, 2.648, 1.908], [4.189, 1.511, 11.549], [5.257, 5.19, 4.65], [7.913, 3.518, 7.129], [1.559, 8.174, 1.082], [2.866, 0.716, 9.218], [7.892, 3.45, 11.234], [1.139, 0.387, 4.323], [9.19, 0.355, 8.791], [6.322, 5.288, 8.642], [7.924, 6.707, 6.036], [6.013, 1.785, 9.065], [2.671, 2.993, 1.358], [0.92, 0.306, 1.024], [1.36, 9.468, 9.857], [6.847, 7.453, 3.016], [0.482, 9.177, 5.796], [6.485, 2.121, 3.867], [10.646, 11.629, 5.911], [7.996, 7.405, 11.784], [11.272, 7.457, 10.958], [11.11, 4.65, 0.107], [10.843, 10.046, 8.674], [9.371, 5.539, 9.651], [1.925, 5.382, 11.992], [11.97, 1.506, 7.558], [1.258, 5.516, 2.859], [11.707, 7.065, 7.981], [1.938, 11.19, 7.261], [0.031, 12.198, 10.078], [0.882, 2.737, 10.843], [0.876, 4.275, 8.172], [3.071, 7.548, 4.137], [10.455, 1.198, 11.999], [3.979, 8.183, 11.397], [10.408, 3.103, 9.396], [9.157, 10.614, 0.837], [10.783, 7.529, 1.837], [3.676, 3.984, 9.29], [9.994, 2.194, 4.719], [2.879, 10.96, 12.167], [10.828, 7.029, 5.004], [9.29, 9.346, 4.001], [7.439, 0.292, 11.206], [7.021, 0.426, 1.508], [0.201, 9.993, 2.972], [5.507, 8.687, 6.133], [0.54, 3.58, 5.192]]}}, "run_times": ["tight r²SCAN relaxation in our DFT code, 6 runs (100 atoms): 41 to 124 s each on 16 vCPUs (AMD EPYC, Intel Xeon).", "r²SCAN relaxations in our DFT code at a strain of each sign, 15 runs (100 atoms): 52 to 153 s each on 16 vCPUs (AMD EPYC, Intel Xeon)."]}